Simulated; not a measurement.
{"formula": "PbNb2O6", "space_group": "R3", "property": "spin–orbit splittings at the band edges", "method": {"name": "r²SCAN with spin–orbit coupling", "program": "dft", "known_error": "In our tests on 11 semiconductors with no atom heavier than tellurium, r²SCAN's split-off energies were typically 5% under the measured ones (in Carrier and Wei, arXiv:cond-mat/0403409), while its gaps are usually too narrow, and its spin splittings have had only one test against measurement (Sakano et al., arXiv:1205.3005)."}, "notes": ["The bands, and so the gap, were made self-consistent with spin–orbit coupling, with no atom moved.", "Coordinates of k are in the reciprocal axes of the conventional cell.", "The remaining notes are on the crystal's structure and ground state.", "The crystal's structure is within 0.1 Å of space group R-3.", "In a wide-gap oxide of Ti, V, Nb, Ta, Mo or W, the gap in r²SCAN is typically 0 to 15% below the measured edge of absorption, by our tests."], "structure": {"cell": {"a": 10.515, "c": 11.62}, "sites": [["Pb", "3a", 0, 0, 0], ["Pb", "3a", 0, 0, 0.3177], ["Pb", "3a", 0, 0, 0.6392], ["Nb", "9b", 0.0043, 0.6526, 0.838], ["Nb", "9b", 0.0186, 0.3377, 0.1352], ["O", "9b", 0.0017, 0.2806, 0.3173], ["O", "9b", 0.0283, 0.5143, 0.4545], ["O", "9b", 0.0546, 0.669, 0.9892], ["O", "9b", 0.0951, 0.1908, 0.1304], ["O", "9b", 0.1808, 0.362, 0.5184], ["O", "9b", 0.1917, 0.0962, 0.5099]], "relaxed_in": "r²SCAN", "starting_structure": "a calculated one from the Materials Project"}, "values": {"r²SCAN_gap_without_the_coupling_eV": 3.17, "r²SCAN_gap_with_the_coupling_eV": 3.15, "valence_top_at": "near k = (0.42, 0.17, 0.5)", "conduction_bottom_at": "zone-boundary point k = (0.5, 0.5, 0)", "valence_spin_splitting_meV": 0, "conduction_spin_splitting_meV": 0, "conduction_spin_splitting_coefficient_α_eV_Å": "under 0.05"}, "ground_state": {"method": "r²SCAN", "program": "dft", "energy_above_hull_meV_per_atom": 0, "magnetic_order": "none"}, "notes_on_the_results": {"notes": ["Without the coupling, neither edge is a threefold level that lies clear of the other bands, so no split-off energy is given.", "Spins at the valence edge: the band's two branches lie within 1 meV of each other. The edge lies 0.100 Å⁻¹ from the zone-boundary point k = (0.5, 0, 0.5), where time reversal makes them meet, and 1.5 meV higher than the band there. That is more than the splitting, so the edge has been moved by something else, and no linear coefficient describes it.", "Spins at the conduction edge: the band's two branches lie within 1 meV of each other. Near the zone-boundary point k = (0.5, 0.5, 0) they have no splitting that is linear in k, or one with a coefficient under 0.05 eV Å. The fit gives about 0.010, which is too small to be resolved here."]}, "run_times": {"this_property": ["r²SCAN+SOC single point with band energies (27 atoms, 32 k-points, with a search for the band edges over many further k-points): 76 s on 16 vCPUs (AMD EPYC)."]}}